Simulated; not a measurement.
{"formula": "Tl2ThSnS4", "space_group": "P2/m", "property": "orbital make-up of the electronic states", "method": {"name": "r²SCAN+rVV10, with Löwdin's projections of the states", "program": "our DFT code", "known_error": "In our tests on 61 crystals, our DFT code and VASP agreed within 0.05 eV on a centre and 1 point on a share nine times in ten, but another choice of orbitals often changes a share by 10 to 60% of itself, and typically moves a centre by 0.1 eV, or by 0.3 for an early metal's d and 0.7 for a metal's p."}, "notes": ["Our DFT code projects the states on free atoms' orbitals, made orthogonal by Löwdin's method, and our own script averages over energy, so counts and shares are approximate.", "A shell's centre is the mean energy of the middle 80% of its filled states, over all its element's atoms, and its marks are the means around their 10% and 90% points. Its count includes its share of the bonds, so a formally empty shell has one too.", "Energies are from the valence-band top, and states are counted down to −12 eV, or −17 for Tl 6s, Tl 6p, Th 6d, Sn 5s, Sn 5p and S 3p. A shell may have gaps between its marks, so its centre is a mean and needn't be a level. Weight in a distant band can pull a mark far out, and the centre too.", "The shares of the highest filled and the lowest empty state are means over any states that are degenerate with them. Those within 0.3 eV can differ, since a flatter band nearby can outweigh that state.", "In reality the 5f states of Th are much changed by spin–orbit coupling and by correlation, which are left out, so their figures are only a rough guide.", "The rest of the states lies in shells that aren't named, such as most elements' outer s, or in no orbital, as between the atoms. Most metals' empty p shells aren't projected on, so their neighbours' counts and shares take in part of that weight.", "The d shell of Th is wide enough to take in part of the neighbours' states, so its weight in the filled states can be too high.", "The f shell of Th is empty in the free atom, so its count is mixed in from other states, and its weight in the filled states depends much on the projection.", "r²SCAN puts the empty f levels of Th too low, so their share of the lowest empty states can be too high.", "These states are calculated without spin–orbit coupling, which would split Sn 5p, Th 5f, Th 6d and Tl 6p.", "The remaining notes are on the crystal's structure and ground state.", "Without spin–orbit coupling, a narrow gap in r²SCAN+rVV10 of a compound of Sb, Te, Hg or Tl can be too wide as well as too narrow.", "With spin–orbit coupling a gap in r²SCAN+rVV10 is usually too narrow, so it needn't be nearer the real one than the gap without."], "structure": {"cell": {"a": 7.252, "b": 4.173, "c": 7.674, "beta": 107.82}, "sites": [["Tl", "1a", 0, 0, 0], ["Tl", "1e", 0.5, 0.5, 0], ["Th", "1f", 0, 0.5, 0.5], ["Sn", "1g", 0.5, 0, 0.5], ["S", "2m", 0.2261, 0, 0.7052], ["S", "2n", 0.2507, 0.5, 0.2934]], "relaxed_in": "r²SCAN+rVV10", "starting_structure": "a calculated one from the Alexandria database"}, "values": {"filled_shells": {"Tl 6s": {"electrons_per_atom": 1.9, "centre_eV": -4.95, "lower_mark_eV": -6.5, "upper_mark_eV": -1.6}, "Tl 6p": {"electrons_per_atom": 0.9, "centre_eV": null, "lower_mark_eV": null, "upper_mark_eV": -1.8}, "Th 6d": {"electrons_per_atom": 2.3, "centre_eV": null, "lower_mark_eV": null, "upper_mark_eV": -1.3}, "Th 5f": {"electrons_per_atom": 0.6, "centre_eV": -2.32, "lower_mark_eV": -4.3, "upper_mark_eV": -1.1}, "Sn 5s": {"electrons_per_atom": 1.9, "centre_eV": -5.28, "lower_mark_eV": -8.6, "upper_mark_eV": -0.6}, "Sn 5p": {"electrons_per_atom": 1.6, "centre_eV": null, "lower_mark_eV": null, "upper_mark_eV": -2.4}, "S 3p": {"electrons_per_atom": 4.6, "centre_eV": -2.95, "lower_mark_eV": -5.2, "upper_mark_eV": -1.5}}, "shares_within_0.3_eV_of_the_valence_band_top_percent": {"S 3p": 51, "Sn 5s": 24, "Tl 6s": 8, "Th 6d": 7, "Th 5f": 3, "Tl 6p": 3, "Sn 5p": 1, "the rest": 3}, "shares_within_0.3_eV_of_the_conduction_band_bottom_percent": {"Tl 6p": 44, "Th 5f": 15, "Sn 5p": 14, "S 3p": 8, "Th 6d": 5, "the rest": 14}, "shares_of_the_highest_filled_state_percent": {"S 3p": 60, "Sn 5s": 26, "Tl 6s": 6, "Th 5f": 5, "the rest": 3}, "shares_of_the_lowest_empty_state_percent": {"Tl 6p": 48, "Sn 5p": 19, "Th 5f": 9, "S 3p": 8, "the rest": 15}}, "ground_state": {"method": "r²SCAN+rVV10", "program": "our DFT code", "energy_above_hull_meV_per_atom": 49, "magnetic_order": "none"}, "notes_on_the_results": {"notes": ["Part of Tl 6p lies far down, among the s bands, which pull its lower mark down to −12.8 eV, and can pull its centre too, which comes out at −4.90 eV, so neither is given as a value.", "Part of Th 6d lies far down, among the s bands, which pull its lower mark down to −12.9 eV, and can pull its centre too, which comes out at −4.67 eV, so neither is given as a value.", "Part of Sn 5p lies far down, among the s bands, which pull its lower mark down to −12.6 eV, and can pull its centre too, which comes out at −4.61 eV, so neither is given as a value."]}, "run_times": {"this_property": ["Our DFT code, r²SCAN+rVV10 single point with density of states (8 atoms, 96 k-points, 832-point k-mesh for the density of states): 26 s on 16 vCPUs (Intel Xeon)."]}}